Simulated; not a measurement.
{"formula": "Ca2Au3Zn4Al", "space_group": "P-4m2", "property": "orbital make-up of the electronic states", "method": {"name": "r²SCAN, with Löwdin's projections of the states", "program": "our DFT code", "known_error": "In our tests on 61 crystals, our DFT code and VASP agreed within 0.05 eV on a centre and 1 point on a share nine times in ten, but another choice of orbitals often changes a share by 10 to 60% of itself, and typically moves a centre by 0.1 eV, or by 0.3 for an early metal's d and 0.7 for a metal's p."}, "notes": ["Our DFT code projects the states on free atoms' orbitals, made orthogonal by Löwdin's method, and our own script averages over energy, so counts and shares are approximate.", "A shell's centre is the mean energy of the middle 80% of its filled states, over all its element's atoms, and its marks are the means around their 10% and 90% points. Its count includes its share of the bonds, so a formally empty shell has one too.", "In our tests against measurement (in arXiv:1505.05245 and arXiv:2007.11150), r²SCAN put the d states of Zn and Cd 1.6 to 3.2 eV too high.", "Energies are from the Fermi level, and states are counted down to −12 eV, or −17 for Zn 3d and Al 3p. A shell may have gaps between its marks, so its centre is a mean and needn't be a level. Weight in a distant band can pull a mark far out, and the centre too.", "Densities of states are of both spins, and are converged to about 5%, except beside narrow peaks and in dips. Those at the Fermi level are averaged over about 0.1 eV, so beside a steep edge they take in its tail.", "The empty d shell of Ca is projected on for the shares, and not for the counts.", "The d shell of Ca is wide enough to take in part of the neighbours' states, so its weight at the Fermi level can be too high.", "These states are calculated without spin–orbit coupling, which would split Au 5d."], "caution": "Some of these results are doubtful; see the notes after them.", "values": {"filled_shells": {"Au 5d": {"electrons_per_atom": 9.8, "centre_eV": -5.06, "lower_mark_eV": -6.6, "upper_mark_eV": -4.1}, "Zn 3d": {"electrons_per_atom": 10.0, "centre_eV": -7.6, "lower_mark_eV": -7.9, "upper_mark_eV": -6.8}, "Al 3p": {"electrons_per_atom": 3.1, "centre_eV": -2.95, "lower_mark_eV": -7.1, "upper_mark_eV": -0.4}}, "states_at_the_fermi_level_per_eV_per_atom": 0.44, "mean_states_per_eV_per_atom_in_ranges_from_the_fermi_level": {"−1.5 to 0 eV": 0.36, "−0.3 to 0 eV": 0.42, "0 to 0.3 eV": 0.43, "0 to 1.5 eV": 0.41}, "shares_at_the_fermi_level_percent": {"Ca 3d": 26, "Al 3p": 15, "Au 5d": 5, "Zn 3d": 1, "the rest": 53}, "states_at_the_fermi_level_per_eV_per_atom_of_its_element": {"Ca 3d": 0.57, "Au 5d": 0.072, "Zn 3d": 0.008, "Al 3p": 0.66}}, "structure": {"cell": {"a": 4.123, "c": 11.479}, "sites": [["Ca", "2g", 0, 0.5, 0.2484], ["Au", "1a", 0, 0, 0], ["Au", "2g", 0, 0.5, 0.6403], ["Zn", "1c", 0.5, 0.5, 0.5], ["Zn", "1d", 0, 0, 0.5], ["Zn", "2g", 0, 0.5, 0.8611], ["Al", "1b", 0.5, 0.5, 0]], "relaxed_in": "r²SCAN", "starting_structure": "a calculated one from the Alexandria database"}, "ground_state": {"method": "r²SCAN", "program": "our DFT code", "energy_above_hull_meV_per_atom": 42, "magnetic_order": "none"}, "notes_on_the_results": {"notes": ["Within 1.5 eV of the Fermi level the density of states, per eV and atom and averaged over about 0.1 eV, is highest (0.45) at +0.05 eV. Within 1.5 eV of the Fermi level it is lowest (0.30) at −0.85 eV.", "The rest of the states lies in shells that aren't named, such as most elements' outer s, or in no orbital, as between the atoms. At the Fermi level it is so large that the named shells are a poor description. Most metals' empty p shells aren't projected on, so their neighbours' counts and shares take in part of that weight."]}, "run_times": {"this_property": ["Our DFT code, r²SCAN single point with density of states, 2 runs (10 atoms, 243 k-points, 1,536-point k-mesh for the density of states): 30 to 33 s each on 16 vCPUs (AMD EPYC).", "Of these, the runs added for the analysis of the shells (methods run: r²SCAN) used 8.0 vCPU-minutes.", "Of these, the runs added for the analysis of the Fermi level (methods run: r²SCAN) used 8.8 vCPU-minutes.", "A calculation may also rest on runs that weren't added for it."]}}